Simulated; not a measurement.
{"formula": "La2Ag4Al3Sn", "space_group": "P-4m2", "property": "relaxed structure and formation energy", "method": {"name": "r²SCAN", "program": "dft", "known_error": "On alloys and other crystals with few anions or none in our tests, it missed measured formation enthalpies by 0.05 eV per atom and volumes by 1.5% on average. Its competing phases and elements may have used any of our builds. Put on one zero, their energies agreed within 0.13 meV per atom in nine of ten, but about one magnetic run in fifty ended in another state."}, "notes": ["A learned potential took the relaxation's first steps, and DFT finished it. No distortion of lower symmetry was looked for, except any that an order of spins or orbitals brings, so the crystal may be unstable against one.", "The values with spin–orbit coupling rest on a further run, with no atom moved. All the others leave it out.", "The hull is built from a list of measured and predicted phases of these elements, in the same method. Most of those were relaxed by a learned potential and then loosely by DFT, which in a few left the potential's cell as it was.", "In our tests the cohesive energies of 22 transition metals missed by 0.4 eV per atom on average, and a compound carries its elements' errors in proportion.", "The states at the Fermi level are averaged over about 0.1 eV.", "A label such as Ag1 counts that element's sites, in the structure's order.", "The formation energy is relative to double hcp La, fcc Ag, fcc Al and grey Sn.", "Our list of phases has no other structure of this formula, so none was compared.", "r²SCAN puts grey tin, the reference for Sn, about 0.1 eV per atom too far below white tin, the metal (against the real difference in Mehl et al., arXiv:2010.07168). So a metal's formation energy can be about 0.1 eV too high for each Sn atom, as our fit to measured intermetallics also finds, with a wide scatter. That changes its energy above the hull only where elemental Sn is a competing phase."], "values": {"formation_energy_eV_per_atom": -0.386, "energy_above_hull_meV_per_atom": 83, "cohesive_energy_eV_per_atom": 3.72, "band_gap_eV": 0.0, "states_at_fermi_level_per_eV_per_atom": 0.53, "unenhanced_sommerfeld_coefficient_mJ_per_K2_per_mol_of_atoms": 1.24, "density_g_per_cm3": 6.82, "volume_Å3_per_atom": 22.12, "magnetic_order": "none", "formation_energy_with_spin_orbit_eV_per_atom": -0.389, "band_gap_with_spin_orbit_eV": 0.0, "states_at_fermi_level_with_spin_orbit_per_eV_per_atom": 0.52, "dimensions_of_bonding": 3, "is_polar": false, "nearest_neighbours_Å": {"Ag–Al": 2.55, "Ag–Sn": 2.75, "La–Ag": 3.4}, "neighbours": {"La": "8 Ag (4 at 3.40 and 4 at 3.50 Å), 6 Al (4 at 3.43 and 2 at 3.61 Å) and 2 Sn at 3.61 Å", "Ag1 and Ag2": "4 Al at 2.62 Å, 4 Ag at 3.16 Å and 4 La at 3.50 Å [distorted cuboctahedron]", "Ag3": "3 Al (1 at 2.55 and 2 at 2.75 Å), 2 Sn at 2.75 Å and 4 La at 3.40 Å", "Al1": "4 Ag at 2.75 Å, 4 Sn at 3.16 Å and 4 La at 3.61 Å [distorted cuboctahedron]", "Al2": "5 Ag (1 at 2.55 and 4 at 2.62 Å) and 4 La at 3.43 Å", "Sn": "4 Ag at 2.75 Å, 4 Al at 3.16 Å and 4 La at 3.61 Å [distorted cuboctahedron]"}, "lowest_mixture_of_other_formulas": [{"formula": "La2Ag5Al5", "space_group": "Pmmm", "share_of_atoms": 0.72, "formation_energy_eV_per_atom": -0.394, "structure_is_from": "Alexandria"}, {"formula": "La3Ag4Sn4", "space_group": "Immm", "share_of_atoms": 0.22, "formation_energy_eV_per_atom": -0.645, "structure_is_from": "the Materials Project"}, {"formula": "LaAgSn", "space_group": "P6_3mc", "share_of_atoms": 0.06, "formation_energy_eV_per_atom": -0.722, "structure_is_by_analogy": true}], "energy_above_that_mixture_meV_per_atom": 83}, "structure": {"cell": {"a": 4.474, "c": 11.054}, "sites": [["La", "2g", 0, 0.5, 0.2431], ["Ag", "1a", 0, 0, 0], ["Ag", "1b", 0.5, 0.5, 0], ["Ag", "2g", 0, 0.5, 0.6451], ["Al", "1c", 0.5, 0.5, 0.5], ["Al", "2g", 0, 0.5, 0.8761], ["Sn", "1d", 0, 0, 0.5]], "relaxed_in": "r²SCAN", "before_relaxation": {"source": "a calculated one from the Alexandria database", "space_group": "P-4m2", "cell": {"a": 4.508, "c": 11.052}, "sites": [["La", "2g", 0, 0.5, 0.2435], ["Ag", "1a", 0, 0, 0], ["Ag", "1b", 0.5, 0.5, 0], ["Ag", "2g", 0, 0.5, 0.6446], ["Al", "1c", 0.5, 0.5, 0.5], ["Al", "2g", 0, 0.5, 0.8752], ["Sn", "1d", 0, 0, 0.5]]}}, "notes_on_the_results": {"notes": ["No lower state came from starting with parallel or opposed spins."]}, "run_times": {"relaxation_and_ground_state": ["The learned potential PET-MAD, first guess at the structure, which DFT may not use (10 atoms): 14 s on 4 vCPUs (AMD EPYC).", "r²SCAN single point, 9 runs: from 14 s (10 atoms, 144 k-points, light settings) to 1.8 min (20 atoms, 72 k-points, spin-polarised, light settings) on 4 vCPUs (Intel Xeon), summing to 7.3 min.", "r²SCAN single point, 2 runs (20 atoms, 72 k-points, spin-polarised, light settings): 15 to 22 s each on 16 vCPUs (AMD EPYC).", "r²SCAN relaxation, 2 runs (10 atoms): 6 s (196 k-points, 4 steps) and 9 s (384 k-points, 5 steps) on 16 vCPUs (AMD EPYC).", "r²SCAN single point with band energies (10 atoms, 196 k-points, bands at 121 k-points): 27 s on 16 vCPUs (Intel Xeon).", "r²SCAN single point with density of states (10 atoms, 147 k-points, 1,176-point k-mesh for the density of states): 20 s on 16 vCPUs (Intel Xeon).", "r²SCAN+SOC single point with density of states (10 atoms, 147 k-points, 1,176-point k-mesh for the density of states): 28 s on 16 vCPUs (AMD EPYC).", "Together these used 64 vCPU-minutes."]}}